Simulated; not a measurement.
{"formula": "ScAgPo2", "space_group": "P-3m1", "property": "band gap", "method": {"name": "HSE06, without phonons or spin–orbit coupling, but for the values that name the coupling", "program": "dft", "known_error": "We have no test against measurement on compounds of Po or At, and in our tests on 56 of Tl, Pb or Bi, HSE06 without spin–orbit coupling missed the measured gap by 0.5 eV on average, and was usually too wide."}, "notes": ["The change that spin–orbit coupling makes to the gap is from HSE06 made self-consistent with it.", "In our tests on 16 gaps under 4 eV, HSE06 with the coupling was 0.2 eV narrower than measured on average, and it can be 1 eV narrower in an ionic crystal.", "The remaining notes are on the crystal's structure and ground state.", "Nearly all the compounds of Po from which the hull is built are copies of like elements' compounds, so a missing competing phase is likelier than usual."], "caution": "Some of these results are doubtful; see the notes after them.", "values": {"band_gap_eV": 0.71, "gap_type": "indirect", "valence_top_at": "A", "conduction_bottom_at": "L", "least_direct_gap_eV": 1.24, "least_direct_gap_at": "A", "band_gap_with_spin_orbit_eV": 0.0}, "structure": {"cell": {"a": 4.32, "c": 6.978}, "sites": [["Sc", "1a", 0, 0, 0], ["Ag", "1b", 0, 0, 0.5], ["Po", "2d", "1/3", "2/3", 0.2471]], "relaxed_in": "r²SCAN+rVV10", "starting_structure": "a calculated one, made by putting other elements into a structure from the Materials Project or the Crystallography Open Database, with its cell estimated from like compounds, by learned potentials and a fit to DFT's volumes"}, "ground_state": {"method": "r²SCAN+rVV10", "program": "dft", "energy_above_hull_meV_per_atom": 36, "band_gap_eV": 0.32, "band_gap_with_spin_orbit_eV": 0.0, "magnetic_order": "none"}, "notes_on_the_results": {"notes": ["With the coupling, any gap is under 0.05 eV.", "The remaining notes are on the crystal's structure and ground state.", "Spin–orbit coupling takes the ground state's density of states at the Fermi level from 0.00 to 0.14 per eV per atom."]}, "run_times": {"this_property": ["HSE06 single point with band energies (4 atoms, 196 k-points, bands at 7 k-points): 29 s on 16 vCPUs (Intel Xeon).", "HSE06+SOC single point with band energies (4 atoms, 196 k-points, bands at 1 k-point): 2.1 min on 16 vCPUs (AMD EPYC).", "Together these used 42 vCPU-minutes."]}}